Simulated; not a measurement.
{"formula": "Rb3CeSc2Se6", "space_group": "C2/m", "property": "effective masses", "method": {"name": "r²SCAN+rVV10 without spin–orbit coupling or phonons, as the bare bands' conductivity masses, averaged over each edge's carriers at 300 K", "program": "The DFT code and BoltzTraP2 26.3.1", "known_error": "We have no test on magnets or on bands as narrow as its holes', whose masses depend strongly on the functional, and whose real carriers often hop as small polarons."}, "notes": ["A carrier's mass is the harmonic mean over directions.", "The distance to the next band is the least at one k-point, among the states within 0.1 eV of the edge.", "A density-of-states mass is that of one band with both spins which would hold as many carriers.", "The moments are held in their order, which a real crystal may have lost at 300 K. Another order, even of nearly the same energy, can halve or double a heavy mass.", "Values are capped at 50 mₑ. A heavier mass is only rough, and the interpolation's noise can make it far too light.", "Coordinates of k are in the reciprocal axes of the conventional cell.", "The remaining notes are on the crystal's structure and ground state.", "r²SCAN leaves the 4f electron of trivalent Ce at the Fermi level, which can make an insulator a metal. A partly filled 4f shell has several states in r²SCAN, and a calculation can end in one that is up to 0.1 eV per atom above the lowest.", "Beside the open 4f shell of trivalent Ce, Eu or Yb, the gap in r²SCAN+rVV10 usually opens at the 4f levels, and was 4 to 8 times too narrow in our tests on five oxides.", "r²SCAN+rVV10 can choose the wrong magnetic order, or give one to a crystal that really has none."], "caution": "Some of these results are doubtful; see the notes after them.", "structure": {"cell": {"a": 7.158, "b": 12.396, "c": 8.219, "beta": 106.94}, "sites": [["Rb", "2a", 0, 0, 0], ["Rb", "4g", 0, 0.3387, 0], ["Ce", "2d", 0, 0.5, 0.5], ["Sc", "4h", 0, 0.1672, 0.5], ["Se", "4i", 0.209, 0, 0.6908], ["Se", "8j", 0.2419, 0.3226, 0.693]], "relaxed_in": "r²SCAN+rVV10", "starting_structure": "a calculated one from the Alexandria database"}, "values": {"electron_mass_mₑ": 0.86, "electron_masses_by_direction_mₑ": {"along b": 0.78, "at 4° from the normal to the bc plane": 0.82, "at 4° from c": 1.0}, "electron_density_of_states_mass_mₑ": 1.2, "effective_density_of_conduction_states_at_300_K_per_cm3": 3.1e+19, "conduction_bottom_at": "zone-boundary point k = (0, 1, 0)", "distance_to_the_next_conduction_band_of_its_spin_eV": 0.15, "distance_to_the_conduction_bottom_of_the_other_spin_eV": 0.04, "hole_mass_mₑ": "over 50", "hole_masses_by_direction_mₑ": {"at 20° from a": "over 50", "along b": "over 50", "at 20° from the normal to the ab plane": "over 50"}, "hole_density_of_states_mass_mₑ": 21, "effective_density_of_valence_states_at_300_K_per_cm3": 2.3e+21, "valence_top_at": "zone-boundary point k = (0, 1, 0)", "distance_to_the_next_valence_band_of_its_spin_eV": 1.43, "distance_to_the_valence_top_of_the_other_spin_eV": 1.39}, "ground_state": {"method": "r²SCAN+rVV10", "program": "dft", "energy_above_hull_meV_per_atom": 18, "magnetic_order": "ferromagnetic", "kind_of_order_is_decided_in_this_method": false}, "notes_on_the_results": {"notes": ["Holes, whose edge lies at the zone-boundary point k = (0, 1, 0): 900 mₑ at 20° from a, 970 along b and 1700 at 20° from the normal to the ab plane, with a harmonic mean of 1100. Their density-of-states mass, that of one band with both spins which would hold as many carriers as all their valleys do, is 20.6 mₑ. At the edge's own wavevector, the next band of its spin lies 1.89 eV lower. Among the states within 0.1 eV of the edge, that vertical distance falls to about 1.43 eV. The other spin's edge lies about 1.39 eV lower.", "HSE06 puts the valence top at Γ, so the holes' masses may differ from these.", "The gap of these bands, 0.60 eV, is well under HSE06's, 2.53, so their edges may be other states than the real ones, or have other shapes.", "The conduction band may be cerium's 4f, which r²SCAN misplaces.", "The remaining notes are on the crystal's structure and ground state.", "The magnetic order is undecided, since the lowest states are too close to rank with confidence. The spins lie 7.2 Å or more apart and hardly couple, so they would be paramagnetic at all but the lowest temperatures."]}, "run_times": {"this_property": ["r²SCAN+rVV10 single point with band energies, 5 runs (12 atoms, 108 k-points, spin-polarised): from 83 s (bands at 55 k-points) to 3.5 min (bands at 320 k-points) on 16 vCPUs (Intel Xeon), summing to 14 min.", "BoltzTraP2, band interpolation and Boltzmann transport (12 atoms, 8 bands, 548 irreducible k-points): 8 s on 4 vCPUs (AMD EPYC).", "Together these used 3.8 vCPU-hours."]}}